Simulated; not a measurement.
{"formula": "C4H7O2N", "space_group": "P2_1", "property": "relaxed structure and formation energy", "method": {"name": "r²SCAN+rVV10", "program": "dft", "known_error": "On molecular and organic crystals with hydrogen in our tests, none with a Hubbard U, it put 14 formation energies 0.1 eV per atom below their measured enthalpies, and made volumes 5% too small, on average. Its competing phases and elements may have used any of our builds. Put on one zero, their energies agreed within 0.13 meV per atom in nine of ten, but about one magnetic run in fifty ended in another state."}, "notes": ["The hull is built from a list of measured and predicted phases of these elements, in the same method. Most of those were relaxed by a learned potential and then loosely by DFT, which in a few left the potential's cell as it was.", "The formation energy leaves out zero-point energy, which matters with so much hydrogen, and in our tests those of compounds rich in N–H bonds lay 0.06 to 0.19 eV per atom below their measured enthalpies.", "The cohesive energy is relative to free atoms, and not to free molecules.", "An organic compound can lie far above the hull and still keep, since its bonds change only over high barriers.", "A label such as C1 counts that element's sites, in the structure's order.", "The formation energy is relative to graphite, H₂ molecules, O₂ molecules and N₂ molecules.", "Our list of phases has no other structure of this formula, so none was compared.", "In a crystal of molecules, the gap in r²SCAN+rVV10 was typically 35 to 45% narrower than by G₀W₀ in our tests."], "values": {"formation_energy_eV_per_atom": -0.374, "energy_above_hull_meV_per_atom": 192, "cohesive_energy_eV_per_atom": 4.49, "band_gap_eV": 5.22, "gap_is_direct": true, "least_direct_gap_eV": 5.22, "density_g_per_cm3": 1.47, "volume_Å3_per_atom": 8.14, "magnetic_order": "none", "dimensions_of_bonding": 0, "is_polar": true, "nearest_neighbours_Å": {"H–N": 1.04, "C–H": 1.09, "C–O": 1.26}, "neighbours": {"C1 and C2": "2 H at 1.09 Å (110 to 111° apart), 1 N at 1.51 Å and 1 C at 1.54 Å (N–C–C 90°)", "C3": "1 H at 1.09 Å and 3 C (1 at 1.52 and 2 at 1.54 Å)", "C4": "2 O at 1.26 Å (125° apart) and 1 C at 1.52 Å", "H1, H2, H3, H5 and H6": "1 C at 1.09 Å", "H4 and H7": "1 N at 1.04 to 1.06 Å, facing 1 O at 1.65 to 1.66 Å (N–H···O 170 to 172°)", "O1 and O2": "1 C at 1.26 Å", "N": "2 H at 1.04 and 1.06 Å (112° apart) and 2 C at 1.51 Å (C–N–C 91°)"}, "lowest_mixture_of_other_formulas": [{"formula": "NH3·H2O", "space_group": "Pbca", "share_of_atoms": 0.5, "formation_energy_eV_per_atom": -0.675}, {"formula": "C", "share_of_atoms": 0.286}, {"formula": "H2O", "space_group": "R-3", "share_of_atoms": 0.214, "formation_energy_eV_per_atom": -1.067, "structure_is_from": "the Materials Project"}], "energy_above_that_mixture_meV_per_atom": 192}, "measured": ["Measured at 295 K: a = 5.463 Å, b = 7.838 Å, c = 6.280 Å and β = 114.89° (Acta Crystallographica B, 2006; COD 2100518). The relaxed volume is 6.6% smaller. In the measured cell, the relaxed fractional coordinates put the farthest atom 0.62 Å from its measured place.", "Measured: volume 8.71 Å³/atom (295 K, diffraction)."], "structure": {"cell": {"a": 5.675, "b": 7.005, "c": 6.438, "beta": 117.05}, "sites": [["C", "2a", 0.1578, 0.0244, 0.2355], ["C", "2a", 0.1152, 0.3807, 0.6701], ["C", "2a", 0.1412, 0.5415, 0.8432], ["C", "2a", 0.3301, 0.5, 0.096], ["H", "2a", 0.1514, 0.4191, 0.5231], ["H", "2a", 0.2025, 0.679, 0.8038], ["H", "2a", 0.2779, 0.1466, 0.3287], ["H", "2a", 0.2281, 0.736, 0.3577], ["H", "2a", 0.2133, 0.9759, 0.1028], ["H", "2a", 0.2168, 0.2484, 0.7511], ["H", "2a", 0.2959, 0.8992, 0.581], ["O", "2a", 0.2542, 0.527, 0.2497], ["O", "2a", 0.4428, 0.9426, 0.8638], ["N", "2a", 0.1776, 0.8669, 0.4029]], "relaxed_in": "r²SCAN+rVV10", "before_relaxation": {"source": "a measured one from the Crystallography Open Database", "space_group": "P2_1", "cell": {"a": 5.463, "b": 7.838, "c": 6.28, "beta": 114.89}, "sites": [["C", "2a", 0.1287, 0, 0.2049], ["C", "2a", 0.1348, 0.3735, 0.6901], ["C", "2a", 0.176, 0.5242, 0.8589], ["C", "2a", 0.3592, 0.4839, 0.1206], ["H", "2a", 0.174, 0.4122, 0.543], ["H", "2a", 0.205, 0.6471, 0.809], ["H", "2a", 0.212, 0.1181, 0.224], ["H", "2a", 0.214, 0.7383, 0.334], ["H", "2a", 0.223, 0.951, 0.106], ["H", "2a", 0.234, 0.2741, 0.765], ["H", "2a", 0.261, 0.8813, 0.548], ["O", "2a", 0.3008, 0.5582, 0.2716], ["O", "2a", 0.4409, 0.8936, 0.8419], ["N", "2a", 0.1541, 0.8626, 0.37]]}}, "notes_on_the_results": {"notes": ["DFT reaches this structure both by itself and after a learned potential has taken the relaxation's first steps. No distortion of lower symmetry was looked for, except any that an order of spins or orbitals brings, so the crystal may be unstable against one.", "Its volume ends 7% smaller and its cell's b ends 11% shorter than in the measured structure from which it began. The calculation leaves out thermal and zero-point expansion.", "The strongest bonds, judged by their lengths, form separate C₄H₇O₂N groups, and the shortest contact between those is H–O at 1.65 Å. Between atoms other than H it is O–N at 2.69 Å.", "No moments survive from a start with parallel spins.", "The band gap is direct, at the zone-boundary point k = (0.5, 0, −0.5). Here k is in the reciprocal axes of the conventional cell."]}, "run_times": {"relaxation_and_ground_state": ["The learned potential PET-MAD, first guess at the structure, which DFT may not use (28 atoms): 21 s on 4 vCPUs (AMD EPYC).", "r²SCAN+rVV10 single point, 2 runs (28 atoms, 40 k-points, spin-polarised): 9 to 11 s each on 16 vCPUs (AMD EPYC).", "r²SCAN+rVV10 relaxation, 5 runs (28 atoms): from 8 s (48 k-points, 2 steps) to 30 s (40 k-points, 20 steps) on 16 vCPUs (AMD EPYC), summing to 83 s.", "r²SCAN+rVV10 single point with band energies, 2 runs (28 atoms, 48 k-points): 8 s (bands at 12 k-points) and 10 s (bands at 107 k-points) on 16 vCPUs (AMD EPYC).", "Together these used 34 vCPU-minutes."]}}